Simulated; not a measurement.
{"formula": "LiGeBO4", "space_group": "I-4", "property": "point defect", "of": {"defect": "N on O's site"}, "method": {"name": "r²SCAN supercell at one k-point, searched from several starting structures in PBEsol, corrected for its size, and set against HSE06's band edges", "program": "VASP 6.6.1, with our DFT code for the band edges and the permittivity, and pydefect 0.10.1 for the correction", "known_error": "Twenty-four acceptors' levels were 0.26 eV from measured ones on average, and mostly too deep; formation energies were 0.5 eV off for Schottky and Frenkel pairs, nearly all in halides, and a like calculation of neutral oxygen vacancies was 0.8 eV off."}, "notes": ["Charges from +3 to −1 were calculated, in a supercell of 91 atoms whose images lie 10.1 Å apart. There, at one mean-value k-point, away from Γ, VASP relaxed 16 defect structures with PBEsol, and then, with r²SCAN, the best at each charge that the defect held. A relaxation stops, often at its first step in the second functional, once it is predicted to gain under 4 meV more in the first or 8 meV in the second, and that gain is counted. One that runs out of steps may have up to 50 meV left. The size correction (after Kumagai and Oba) uses a static permittivity of 6.0 to 6.9 by axis.", "The remaining notes are on the crystal's structure and ground state.", "The gap in r²SCAN is typically 20 to 30% too narrow, by our tests."], "values": {"host_band_gap_eV": 6.79, "stable_charges": [3, 2, 1, 0, -1], "transition_levels": [{"charges": "+3/+2", "above_valence_band_eV": 0.3, "below_conduction_band_eV": 6.48}, {"charges": "+2/+1", "above_valence_band_eV": 0.84, "below_conduction_band_eV": 5.95}, {"charges": "+1/0", "above_valence_band_eV": 1.38, "below_conduction_band_eV": 5.4}, {"charges": "0/-1", "above_valence_band_eV": 3.53, "below_conduction_band_eV": 3.25}], "formation_energy_with_fermi_level_at_valence_band_top_eV": {"+3": 0.4, "+2": 0.7, "+1": 1.54, "0": 2.92, "-1": 6.46}, "formation_energy_with_fermi_level_in_mid_gap_eV": 2.92, "growth_for_these_energies": {"favours_the_defect": "most", "chemical_potentials_from_elements_at_0_K_eV": {"N": -1.03, "O": -2.78}, "in_equilibrium_with": ["elemental Ge", "N₂ gas at 1000 K and 1 bar", "solid LiBO₂ from the Materials Project"]}, "unpaired_electrons": {"+3": 0, "+2": 1, "+1": 0, "0": 1, "-1": 0}, "capture_of_a_carrier": {"charge_before": -1, "captures": "hole", "zero_phonon_line_eV": 3.53, "relaxation_energy_eV": 1.29, "mean_phonon_energy_meV": 84, "huang_rhys_factor": 15.3, "classical_barrier_to_nonradiative_capture_eV": 0.98, "emission_peak_if_radiative_eV": 2.25, "emission_width_at_300_K_eV": 0.81}}, "structure": {"cell": {"a": 4.496, "c": 6.909}, "sites": [["Li", "2a", 0, 0, 0], ["Ge", "2b", 0, 0, 0.5], ["B", "2c", 0, 0.5, 0.25], ["O", "8g", 0.1706, 0.287, 0.3679]], "relaxed_in": "r²SCAN", "starting_structure": "a measured one from the Crystallography Open Database"}, "ground_state": {"method": "r²SCAN", "program": "our DFT code", "energy_above_hull_meV_per_atom": 0, "magnetic_order": "none"}, "notes_on_the_results": {"notes": ["Aligned by the mean electrostatic potential, HSE06's valence-band top lies 0.88 eV below r²SCAN's, and its conduction-band bottom 0.38 eV above r²SCAN's, whose gap is 5.52 eV with the supercell's settings. Unless it is said below, a deep level stays put while those edges move, so its depth changes by that edge's shift.", "At a charge of −1, it has 1 B at 1.46 Å, 1 Ge at 1.76 Å and 1 Li at 1.95 Å, where O had 1 B at 1.47 Å, 1 Ge at 1.76 Å and 1 Li at 1.99 Å. At a charge of 0, with one unpaired electron and 77% of the atoms' spin on one N, it has 1 B at 1.51 Å, 1 Ge at 1.83 Å and 1 Li at 1.99 Å, where O had 1 B at 1.47 Å, 1 Ge at 1.76 Å and 1 Li at 1.99 Å. At a charge of +1, it has 1 B at 1.49 Å, 1 O at 1.57 Å, 1 Ge at 1.91 Å and 1 Li at 2.04 Å, where O had 1 B at 1.47 Å, 1 Ge at 1.76 Å and 1 Li at 1.99 Å, and lies 0.5 Å off the site. At a charge of +2, with one unpaired electron and 85% of the atoms' spin on one N and one O, it has 1 O at 1.34 Å and 1 B at 1.49 Å, where O had 1 B at 1.47 Å, 1 Ge at 1.76 Å and 1 Li at 1.99 Å (of which 1 Li is now 3.76 Å away and 1 Ge is now 2.00 Å away), and lies 1.2 Å off the site. At a charge of +3, it has 1 O at 1.22 Å and 1 B at 1.54 Å, where O had 1 B at 1.47 Å, 1 Ge at 1.76 Å and 1 Li at 1.99 Å (of which 1 Li is now 3.85 Å away and 1 Ge is now 2.07 Å away), and lies 1.2 Å off the site, and one Ge atom has moved 0.9 Å away from the defect's site.", "At a charge of −1 the defect can capture a hole from the valence-band top, which frees 3.53 eV. The atoms then move, by 2.3 amu^½ Å in mass-weighted distance, and give 1.29 eV to phonons, so the emission peaks at 2.25 eV. Of that relaxation, 0.38 eV is the correction for the cell's size, mostly for the ions' polarisation beyond it. The motion and its forces are only those within the cell. By the forces that set off that motion, the phonons' mean energy is 84 meV, and so the Huang–Rhys factor is 15. That makes the band 0.77 eV wide at half its height in the cold, and 0.81 eV at 300 K. The two states' parabolas cross 0.98 eV up, which is the classical barrier to capture without light. Any error in HSE06's gap passes into these energies. Stiff modes rule the phonons' mean energy, so the Huang–Rhys factor is a lower bound. The hole is taken from its band's edge, though by this method it first traps itself in this crystal, by 1.03 eV, which would lower the zero-phonon line by as much. In our tests in GaN, this method's emission peaks were 0.15 to 0.9 eV too low.", "N₂ and O₂ are taken as no richer than at 1000 K and 1 bar, and all else is at 0 K. With the Fermi level less than 0.33 eV below the conduction-band bottom its energy is below zero, so it would form until it had pushed the Fermi level back.", "The size correction reaches 2.3 eV, so the energy at a charge of +3 is less sure. The level (+3/+2) lies inside r²SCAN's own valence band, and would leave the gap if it moved with that edge to HSE06's. The level (+2/+1) lies inside r²SCAN's own valence band, and would leave the gap if it moved with that edge to HSE06's. By this method, the last hole at a charge of +3 and +2 is bound hardly more deeply, if at all, than one that traps itself in the perfect crystal, which gains 1.03 eV with its self-interaction avoided. So it may belong or pass to the host, and those charges may not be stable. Only the nearest neighbours are listed, so longer bonds may be left out. HSE06 often makes so wide a gap too narrow, by a few tenths of an eV or, in the widest, by over 2 eV, so levels may lie further from one edge or both than is given, and one just inside the true gap may be missed. The edges' error also passes into the formation energies of charged states, and of those with a shallow or localised carrier."]}, "run_times": {"this_property": ["Our DFT code, r²SCAN single point (7 atoms, 5×5×5 k-mesh): 3 s on 4 vCPUs (AMD EPYC 9R45).", "Our DFT code, HSE06 single point with band energies (7 atoms, 75 k-points, bands at 3 k-points): 15 s on 16 vCPUs (AMD EPYC).", "Our DFT code, r²SCAN single point with band energies (7 atoms, 245 k-points, bands at 4 k-points): 6 s on 4 vCPUs (AMD EPYC).", "Our DFT code, r²SCAN DFPT Γ-point phonons, permittivity and Born charges with their ground state (7 atoms, 5×5×5 k-mesh, further k-points of its own for the field's response): 13 s on 4 vCPUs (AMD EPYC 9R45).", "pydefect, finite-size charge corrections, 18 runs: 2 to 3 s each on 4 vCPUs (Intel Xeon), summing to 37 s.", "Its runs, timed or not, include those on the perfect crystal, and any on an element, but not those behind its hull of competing phases."]}}